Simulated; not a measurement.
{"formula": "NaOsO3", "space_group": "Pnma", "property": "band gap and magnetic moments under pressure", "method": {"name": "r²SCAN, from cells of slightly less and more volume with the shape and atoms relaxed, at 0 K", "program": "dft", "known_error": "In our tests of r²SCAN on nine mostly stiff crystals without moments, the gap's dE/d ln V was on average 1.0 eV from the measured one and its dE/dP 7 meV per GPa, though a soft crystal's error per GPa can be many times that, and those tests say nothing of a magnet's slopes."}, "notes": ["The slopes leave out spin–orbit coupling, which can change them.", "The remaining notes are on the crystal's structure and ground state.", "A real form can lie above another if it is made at high pressure or temperature. DFT can also misrank two forms, as r²SCAN puts rutile above anatase, and hcp Co above bcc.", "With spin–orbit coupling a gap in r²SCAN is usually too narrow, so it needn't be nearer the real one than the gap without.", "The magnetic orders were compared without spin–orbit coupling, which is strong on Os, and can change which is lowest.", "r²SCAN can choose the wrong magnetic order, or give one to a crystal that really has none."], "caution": "Some of these results are doubtful; see the notes after them.", "structure": {"cell": {"a": 5.376, "b": 7.562, "c": 5.314}, "sites": [["Na", "4c", 0.0387, 0.25, 0.491], ["Os", "4a", 0, 0, 0], ["O", "4c", 0.4869, 0.25, 0.5813], ["O", "8d", 0.2087, 0.5413, 0.7071]], "relaxed_in": "r²SCAN", "starting_structure": "a calculated one from the Materials Project"}, "values": {"gap_slope_with_pressure_meV_per_GPa": -3.4, "gap_slope_with_log_volume_eV": 0.56, "least_direct_gap_slope_with_log_volume_eV": 0.14, "log_moment_slope_with_log_volume": 0.41, "hydrostatic_bulk_modulus_GPa": 167}, "measured": ["The measured bulk modulus is 152 GPa, at room temperature, by x-ray diffraction under pressure, on a powder (Sereika et al., npj Quantum Materials, 2020).", "A bulk modulus that is fitted to volumes under pressure depends on how fast the fit lets it rise with pressure, and can be off by several per cent. At room temperature it also tends to lie below its value at 0 K.", "Measured: bulk modulus 152 GPa (orthorhombic perovskite, synchrotron XRD compression to 41 GPa)."], "ground_state": {"method": "r²SCAN", "program": "dft", "energy_above_hull_meV_per_atom": 7, "band_gap_eV": 0.59, "band_gap_with_spin_orbit_eV": 0.37, "magnetic_order": "antiferromagnetic"}, "notes_on_the_results": {"notes": ["With 2% less and more volume (steps of 0.02 in ln V), and the shape and atoms relaxed, in the same magnetic order, the pressure changes by +3.47 and −3.22 GPa, which is a bulk modulus of 167 GPa. Each 1% of volume changes a by 0.27%, b by 0.34% and c by 0.39%.", "The r²SCAN gap changes by −12 meV when squeezed and by +11 meV when stretched, so dE/d ln V is 0.56 eV and dE/dP is −3.4 meV per GPa.", "The least direct gap changes by −3 meV when squeezed and by +2 meV when stretched, so its dE/d ln V is 0.14 eV and its dE/dP is −0.8 meV per GPa.", "The integral of the spin density's size, which is 0.36 μB per atom, changes by −0.85% when squeezed and by +0.78% when stretched, so d ln m/d ln V is 0.41.", "A slope of under 1 eV in the volume is within the method's error, so even its sign is unsure.", "The remaining notes are on the crystal's structure and ground state.", "The crystal lies 7 meV per atom above another structure of this formula, one from our own calculations in space group P2_1/m.", "Without a U, the gap in r²SCAN of a compound with moments on an open d shell can be several times too narrow."]}, "run_times": {"this_property": ["r²SCAN relaxation in a fixed cell, 6 runs (20 atoms, 200 k-points, spin-polarised): from 21 s (1 step) to 42 s (4 steps) on 16 vCPUs (AMD EPYC), summing to 3.2 min.", "r²SCAN single point with band energies, 3 runs (20 atoms, 200 k-points, spin-polarised): from 18 s (bands at 56 k-points) to 23 s (bands at 77 k-points) on 16 vCPUs (AMD EPYC), summing to 64 s.", "Together these used 69 vCPU-minutes."]}}